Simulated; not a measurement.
{"formula": "MgZrWO6", "space_group": "P4_2nm", "property": "infrared spectrum", "method": {"name": "r²SCAN, from the harmonic vibrations at Γ and the Born charges", "program": "dft", "known_error": "In our tests of r²SCAN on 200 measured infrared and Raman lines of 41 crystals, half of the frequencies were within 1.6% and nine in ten within 7%, soft ones worst, but no intensity was compared with a measurement."}, "notes": ["By symmetry, the optical modes are 3B1 + 9B2, seen in Raman spectra alone; 8A1 + 14E, seen in both Raman and infrared spectra; and 3A2, seen in neither.", "Only a few kinds of bond are examined in naming a mode's motion, so it may also stretch others.", "The lines are at their harmonic, transverse frequencies. Stability away from Γ wasn't calculated. Intensities are areas, averaged over directions and for a mole of the formula as it's written. A relative one has the largest as 100, and is null where symmetry forbids the line. Brackets give the direction of the field that is absorbed. Only the main shares of the kinetic energy are given.", "The values leave out spin–orbit coupling.", "The remaining notes are on the crystal's structure and ground state.", "The gap in r²SCAN is typically 20 to 30% too narrow, by our tests."], "caution": "Some of these results are doubtful; see the notes after them.", "structure": {"cell": {"a": 4.75, "c": 9.275}, "sites": [["Mg", "2a", 0, 0, 0], ["Zr", "2a", 0, 0, 0.3316], ["W", "2a", 0, 0, 0.667], ["O", "4c", 0.1906, 0.1906, 0.5149], ["O", "4c", 0.1908, 0.1908, 0.8217], ["O", "4c", 0.2126, 0.2126, 0.1691]], "relaxed_in": "r²SCAN", "starting_structure": "a calculated one from the Alexandria database"}, "values": {"infrared_active_lines": 22, "strongest_line_cm-1": 240, "its_intensity_km_per_mol": 2927, "total_intensity_km_per_mol": 14058, "highest_polar_longitudinal_frequency_cm-1": 869, "lines": [{"frequency_cm-1": 29, "symmetry": "E (⊥ c)", "relative_intensity": 1, "raman_active": true, "kinetic_energy": "W 52%, Zr 47%"}, {"frequency_cm-1": 128, "symmetry": "B1", "relative_intensity": null, "raman_active": true, "kinetic_energy": "O 100%"}, {"frequency_cm-1": 138, "symmetry": "B2", "relative_intensity": null, "raman_active": true, "kinetic_energy": "W 59%, Zr 25%"}, {"frequency_cm-1": 142, "symmetry": "E (⊥ c)", "relative_intensity": 15, "raman_active": true, "kinetic_energy": "O 35%, Zr 32%, W 23%"}, {"frequency_cm-1": 172, "symmetry": "E (⊥ c)", "relative_intensity": 20, "raman_active": true, "kinetic_energy": "Zr 35%, O 32%, Mg 26%"}, {"frequency_cm-1": 187, "symmetry": "A2", "relative_intensity": null, "raman_active": false, "kinetic_energy": "O 100%"}, {"frequency_cm-1": 227, "symmetry": "A2", "relative_intensity": null, "raman_active": false, "kinetic_energy": "O 100%"}, {"frequency_cm-1": 234, "symmetry": "B2", "relative_intensity": null, "raman_active": true, "kinetic_energy": "Zr 48%, W 26%, O 21%"}, {"frequency_cm-1": 240, "symmetry": "E (⊥ c)", "relative_intensity": 100, "raman_active": true, "kinetic_energy": "O 62%, W 33%"}, {"frequency_cm-1": 245, "symmetry": "E (⊥ c)", "relative_intensity": 0, "raman_active": true, "kinetic_energy": "O 47%, Zr 29%, Mg 19%"}, {"frequency_cm-1": 261, "symmetry": "A1 (∥ c)", "relative_intensity": 61, "raman_active": true, "kinetic_energy": "Zr 68%, O 26%"}, {"frequency_cm-1": 282, "symmetry": "E (⊥ c)", "relative_intensity": 20, "raman_active": true, "kinetic_energy": "Mg 58%, O 34%"}, {"frequency_cm-1": 293, "symmetry": "E (⊥ c)", "relative_intensity": 3, "raman_active": true, "kinetic_energy": "O 76%, Mg 16%"}, {"frequency_cm-1": 311, "symmetry": "A1 (∥ c)", "relative_intensity": 78, "raman_active": true, "kinetic_energy": "O 54%, W 42%"}, {"frequency_cm-1": 317, "symmetry": "B1", "relative_intensity": null, "raman_active": true, "kinetic_energy": "O 100%"}, {"frequency_cm-1": 326, "symmetry": "E (⊥ c)", "relative_intensity": 7, "raman_active": true, "kinetic_energy": "Mg 54%, O 22%"}, {"frequency_cm-1": 365, "symmetry": "A1 (∥ c)", "relative_intensity": 6, "raman_active": true, "kinetic_energy": "Mg 93%"}, {"frequency_cm-1": 365, "symmetry": "B2", "relative_intensity": null, "raman_active": true, "kinetic_energy": "Mg 77%"}, {"frequency_cm-1": 395, "symmetry": "E (⊥ c)", "relative_intensity": 3, "raman_active": true, "kinetic_energy": "O 88%"}, {"frequency_cm-1": 410, "symmetry": "B1", "relative_intensity": null, "raman_active": true, "kinetic_energy": "O 100%"}, {"frequency_cm-1": 417, "symmetry": "E (⊥ c)", "relative_intensity": 16, "raman_active": true, "kinetic_energy": "O 94%"}, {"frequency_cm-1": 425, "symmetry": "B2", "relative_intensity": null, "raman_active": true, "kinetic_energy": "O 92%"}, {"frequency_cm-1": 434, "symmetry": "A2", "relative_intensity": null, "raman_active": false, "kinetic_energy": "O 100%"}, {"frequency_cm-1": 452, "symmetry": "E (⊥ c)", "relative_intensity": 10, "raman_active": true, "kinetic_energy": "O 95%"}, {"frequency_cm-1": 467, "symmetry": "A1 (∥ c)", "relative_intensity": 2, "raman_active": true, "kinetic_energy": "O 97%"}, {"frequency_cm-1": 515, "symmetry": "E (⊥ c)", "relative_intensity": 20, "raman_active": true, "kinetic_energy": "O 92%", "motion": "stretches W–O"}, {"frequency_cm-1": 528, "symmetry": "B2", "relative_intensity": null, "raman_active": true, "kinetic_energy": "O 91%"}, {"frequency_cm-1": 529, "symmetry": "E (⊥ c)", "relative_intensity": 97, "raman_active": true, "kinetic_energy": "O 99%", "motion": "stretches W–O"}, {"frequency_cm-1": 542, "symmetry": "A1 (∥ c)", "relative_intensity": 3, "raman_active": true, "kinetic_energy": "O 100%"}, {"frequency_cm-1": 598, "symmetry": "B2", "relative_intensity": null, "raman_active": true, "kinetic_energy": "O 97%"}, {"frequency_cm-1": 618, "symmetry": "E (⊥ c)", "relative_intensity": 3, "raman_active": true, "kinetic_energy": "O 97%", "motion": "stretches W–O"}, {"frequency_cm-1": 625, "symmetry": "A1 (∥ c)", "relative_intensity": 0, "raman_active": true, "kinetic_energy": "O 99%", "motion": "stretches W–O"}, {"frequency_cm-1": 659, "symmetry": "B2", "relative_intensity": null, "raman_active": true, "kinetic_energy": "O 89%"}, {"frequency_cm-1": 677, "symmetry": "A1 (∥ c)", "relative_intensity": 12, "raman_active": true, "kinetic_energy": "O 99%", "motion": "stretches W–O"}, {"frequency_cm-1": 766, "symmetry": "B2", "relative_intensity": null, "raman_active": true, "kinetic_energy": "O 90%", "motion": "stretches W–O"}, {"frequency_cm-1": 860, "symmetry": "A1 (∥ c)", "relative_intensity": 1, "raman_active": true, "kinetic_energy": "O 100%", "motion": "stretches W–O"}, {"frequency_cm-1": 877, "symmetry": "B2", "relative_intensity": null, "raman_active": true, "kinetic_energy": "O 98%", "motion": "stretches W–O"}]}, "ground_state": {"method": "r²SCAN", "program": "dft", "energy_above_hull_meV_per_atom": 73, "magnetic_order": "none"}, "notes_on_the_results": {"notes": ["The second strongest line, at 529 cm⁻¹, is 97% as strong as the strongest, so a small error could make them change places.", "The Born charges, as means over directions and each element's atoms, are 2.43 for Mg, 6.09 for Zr, 7.93 for W and −2.74 for O. A line's dipole needn't follow from the mean Born charges, since their principal values run from −5.39 to −1.26 for O."]}, "run_times": {"this_property": ["r²SCAN DFPT Γ-point phonons, permittivity and Born charges with their ground state (18 atoms, 64 k-points, further k-points of its own for the field's response): 26 s on 16 vCPUs (AMD EPYC)."]}}